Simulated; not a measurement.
{"material": "amorphous SiO₂", "defect": "interstitial C", "method": "These results are calculated by density functional theory, in the hybrid HSE06 unless a key names another functional. The film is modelled by 6 periodic cells, with no surface, which were chosen from 12 for a low energy, a wide gap and few dangling bonds. First the learned potential PET-MAD-S 1.6 quenched them from the melt at about 80 K/ps, with springs to keep hot anions from pairing. r²SCAN then aged each by keeping whichever of over 100 local disturbances lowered it, and r²SCAN+rVV10 relaxed it to zero stress. Plain r²SCAN then relaxed its atoms once more. Each site is a random hollow of a cell. The film only relaxes about the defect, and isn't melted or annealed with it, so an impurity that was there during growth may be bonded otherwise. The search can move the defect by a bond or more, and to another place at each charge. Our plane-wave PAW DFT code relaxed each charge at fixed volume and spin, first in r²SCAN (500 eV) from distorted starts and from the neighbouring charges' structures, and then in HSE06 (450 eV) from the best of those, at the k-point (¼, ¼, ¼), with Γ too for the band edges. Spin–orbit coupling and zero-point motion are left out. Charged cells have Kumagai and Oba's correction, and vertical levels that of Gake et al., both in our own code, with the film's dielectric constants from perturbation theory in r²SCAN, at Γ in one to three of its cells.", "known_error": "In our tests, mostly on vacancies, H and main-group guests in oxides and nitrides, a site's thermodynamic level in HSE06 moved by 0.05 eV in VASP at the same structures (root mean square), by 0.2 in a cell four times as large, and by 0.2 with 60% more starts, which moved a mean of six sites by 0.1. Most hardly moved, and a few by 1 eV or more. Those starts moved HSE06's vertical levels by 0.4 eV, and formation energies in both HSE06 and r²SCAN by 0.2, apart from two sites in Si₃N₄. Where we compared them, HSE06's gaps of such cells lay from about 1.5 eV under measured ones (SiO₂ and AlN) to about 1 over (Nb₂O₅), so whether a level near an edge is in a real film's gap isn't settled.", "check_against_measurements": "In HSE06, eleven vertical levels in amorphous oxides were 0.9 eV from measured absorption, photoemission and detrapping energies (root mean square), which misses our bar of 0.6, though an absorption also has the attraction that these leave out. The error in a change was 1.2 eV, against 2.1 for predicting none. HSE06's thermodynamic levels in two silicate glasses failed against redox potentials in melts: under 80% of pairs were in order, and changes were worse than predicting none. A melt compensates each charge and these cells don't, and the errors follow the defect's charge, by about 1 eV for each unit.", "warnings": ["Some of these results are doubtful; see the notes after them."], "definitions": "A level is the Fermi level at which two relaxed charges are equal in energy, whatever barrier lies between them. A vertical level keeps the atoms of its first charge, and has no attraction between electron and hole. Each method's edges are its own highest filled and lowest empty levels of the same cell with nothing added. They can be tail states, and they and the film's own traps can lie on the miscoordinated atoms that a fast quench leaves. U is the level at which a charge gains an electron less that at which it loses one. It is given only at sites where every carrier is on or beside the defect, and the spin on the C changes in both steps with no bond between anions made or broken, so its mean needn't be the difference of the mean levels. A carrier counts as spread if under about half of it lies in a sphere of 15 atoms' volume. So small a cell can't hold a shallow, hydrogen-like state. A state with no unpaired electron is spin-restricted. Each method has its own state of each charge, which is the lowest that it found, except that one with a spread carrier has to be 0.7 eV lower to count, and one with a carrier trapped elsewhere 0.5 eV. Charges that weren't tried can be lower, as the film itself can trap further carriers. A bond is any contact within 0.45 Å of the covalent radii's sum that no third atom bridges at over 80°. Formation energies have the Fermi level at the method's own valence edge, and exchange atoms with graphite. They leave out what the glass itself gained, where undoing the defect shows a gain. If the C held all the change, its formal valence would be the charge. An atom's spin or share is that in its Voronoi cell.", "charges_tried": ["+2", "+1", "0", "−1", "−2"], "charges_left_out_as_too_large_for_the_cell": ["+4", "+3", "−3", "−4"], "site": "1 of 6", "place_angstrom": [3.86, 5.48, 4.82], "the_host_cells_atoms_by_number_of_bonds_in_r2scan": {"O": {"2": 72}, "Si": {"4": 36}}, "structure_before_relaxing_made_from_the_r2scan_host": {"lattice_angstrom": [[11.376, -0.183, 0.083], [-0.183, 11.779, 0.377], [0.083, 0.377, 11.96]], "positions_angstrom": {"O1": [1.97, 9.82, 11.91], "O2": [2.3, 9.64, 4.19], "O3": [10.48, 2.21, 10.49], "O4": [1.3, 4.61, 3.98], "O5": [5.87, 3.27, 6.01], "O6": [4.55, 8.43, 3.78], "O7": [4.61, 11.02, 4.01], "O8": [11.03, 9.3, 10.87], "O9": [1.16, 7.24, 3.78], "O10": [1.61, 10.75, 9.49], "O11": [3.93, 6.27, 11.7], "O12": [4.97, 10.13, 6.44], "O13": [10.45, 5.49, 7.13], "O14": [9.49, 6.19, 12.12], "O15": [6.29, 6.56, 4.25], "O16": [8.74, 8.62, 4.32], "O17": [3.85, 6.69, 9.14], "O18": [0.23, 9.35, 2.57], "O19": [5.28, 1.68, 1.22], "O20": [6.49, 10.69, 10.13], "O21": [9.2, 9.83, 6.56], "O22": [8.81, 4.47, 2.39], "O23": [4.32, 10.02, 8.95], "O24": [0.41, 2.1, 4.07], "O25": [6.4, 5.69, 6.76], "O26": [2.71, 11.08, 7.15], "O27": [5.01, 6.68, 1.91], "O28": [6.47, 3.86, 8.61], "O29": [10.86, 10.85, 0.69], "O30": [0.01, 9.15, 5.22], "O31": [6.12, 5.9, 10.27], "O32": [1.33, 6.48, 8.06], "O33": [1.57, 1.25, 7.79], "O34": [4.58, 4.18, 1.63], "O35": [8.68, 10.7, 11.4], "O36": [2.53, 0.57, 12.23], "O37": [7.26, 2.81, 3.79], "O38": [0.4, 1.68, 1.44], "O39": [8.39, 0.94, 9.36], "O40": [8.34, 3.88, 6.79], "O41": [9.13, 7.06, 2.36], "O42": [0.98, 3.34, 6.29], "O43": [11.14, 4.56, 11.08], "O44": [3.51, 9.99, 1.9], "O45": [5.22, 8.38, 10.73], "O46": [10.27, 3.97, 5.01], "O47": [10.62, 11.44, 3.35], "O48": [2.98, 8.46, 7.41], "O49": [6.85, 8.41, 2.46], "O50": [8.49, 4.7, 10.19], "O51": [8.59, 6.02, 5.35], "O52": [1.84, 8.19, 9.87], "O53": [10.85, 8.11, 7.69], "O54": [10.34, 6.46, 9.56], "O55": [6.0, 0.86, 5.24], "O56": [10.48, 1.89, 7.87], "O57": [2.49, 5.82, 1.98], "O58": [6.36, 3.37, 11.1], "O59": [7.77, 2.43, 1.17], "O60": [2.82, 2.29, 1.79], "O61": [9.56, 1.97, 2.91], "O62": [0.11, 10.85, 7.28], "O63": [9.08, 9.69, 2.03], "O64": [10.58, 11.65, 9.97], "O65": [0.95, 3.55, 8.92], "O66": [7.04, 0.82, 11.59], "O67": [11.23, 5.51, 2.11], "O68": [4.67, 2.54, 3.69], "O69": [4.29, 10.86, 11.42], "O70": [7.08, 10.49, 5.05], "O71": [1.66, 2.88, 11.32], "O72": [7.17, 8.11, 6.27], "Si73": [8.43, 8.43, 2.76], "Si74": [10.99, 1.27, 2.9], "Si75": [2.52, 7.44, 8.6], "Si76": [9.83, 5.47, 10.72], "Si77": [10.29, 10.69, 11.25], "Si78": [1.83, 1.63, 0.7], "Si79": [5.08, 9.95, 10.34], "Si80": [6.75, 4.14, 7.05], "Si81": [5.96, 2.37, 4.67], "Si82": [9.43, 4.84, 6.08], "Si83": [3.73, 9.78, 3.46], "Si84": [5.6, 11.08, 5.29], "Si85": [8.33, 2.94, 2.59], "Si86": [7.11, 6.62, 5.65], "Si87": [11.09, 6.58, 8.14], "Si88": [2.96, 10.51, 0.49], "Si89": [1.41, 11.43, 8.04], "Si90": [4.35, 2.66, 2.11], "Si91": [10.75, 9.39, 6.72], "Si92": [0.4, 3.38, 10.44], "Si93": [3.75, 9.9, 7.46], "Si94": [4.8, 6.82, 10.46], "Si95": [0.4, 3.55, 4.8], "Si96": [1.25, 9.54, 10.5], "Si97": [0.92, 8.83, 3.95], "Si98": [9.98, 1.26, 9.28], "Si99": [6.57, 1.88, 0.26], "Si100": [9.66, 5.68, 1.75], "Si101": [1.19, 5.85, 2.94], "Si102": [0.66, 2.57, 7.66], "Si103": [8.03, 9.31, 5.59], "Si104": [5.67, 7.51, 3.1], "Si105": [7.53, 11.69, 10.82], "Si106": [10.56, 10.31, 2.19], "Si107": [3.94, 5.63, 1.33], "Si108": [6.88, 4.48, 10.05], "C109": [3.86, 5.48, 4.82]}}, "gap_in_hse06_ev": 7.56, "gap_in_r2scan_ev": 6.42, "levels": [{"charges": "+2/+1", "above_valence_edge_in_hse06_ev": 2.38, "below_conduction_edge_in_hse06_ev": 5.18, "above_valence_edge_in_r2scan_ev": 1.45}, {"charges": "+1/0", "above_valence_edge_in_hse06_ev": 2.75, "below_conduction_edge_in_hse06_ev": 4.81, "above_valence_edge_in_r2scan_ev": 1.87}, {"charges": "0/−1", "above_valence_edge_in_hse06_ev": 5.9, "below_conduction_edge_in_hse06_ev": 1.66, "above_valence_edge_in_r2scan_ev": 4.92}, {"charges": "−1/−2", "above_valence_edge_in_hse06_ev": 7.29, "below_conduction_edge_in_hse06_ev": 0.28, "above_valence_edge_in_r2scan_ev": 6.39}], "vertical_levels": [{"from_charge": "+2", "to_charge": "+1", "above_valence_edge_in_hse06_ev": 4.78, "below_conduction_edge_in_hse06_ev": 2.78}, {"from_charge": "+1", "to_charge": "+2", "above_valence_edge_in_hse06_ev": -0.33, "below_conduction_edge_in_hse06_ev": 7.89, "notes_on_hse06": ["Here it lies within the valence band."]}, {"from_charge": "+1", "to_charge": "0", "above_valence_edge_in_hse06_ev": 4.96, "below_conduction_edge_in_hse06_ev": 2.6}, {"from_charge": "0", "to_charge": "+1", "above_valence_edge_in_hse06_ev": 1.18, "below_conduction_edge_in_hse06_ev": 6.39}, {"from_charge": "0", "to_charge": "−1", "above_valence_edge_in_hse06_ev": 7.5, "below_conduction_edge_in_hse06_ev": 0.06}, {"from_charge": "−1", "to_charge": "0", "above_valence_edge_in_hse06_ev": 3.52, "below_conduction_edge_in_hse06_ev": 4.04}, {"from_charge": "−1", "to_charge": "−2", "above_valence_edge_in_hse06_ev": 8.69, "below_conduction_edge_in_hse06_ev": -1.13, "notes_on_hse06": ["Here it lies within the conduction band."]}, {"from_charge": "−2", "to_charge": "−1", "above_valence_edge_in_hse06_ev": 5.94, "below_conduction_edge_in_hse06_ev": 1.63}], "u_by_charge_in_hse06_ev": {"+1": 0.37, "0": 3.15, "−1": 1.39}, "states_in_hse06": [{"charge": "+2", "unpaired_electrons": 0, "carriers": "on or beside the defect", "lowest_of_the_charges_tried_at_fermi_levels": "below 2.38 eV", "formation_energy_in_r2scan_ev": 1.16, "correction_included_in_hse06_ev": 1.77, "bonds_of_the_added_C": "O at 1.11, Si at 2.04 Å", "unpaired_electrons_tried_in_either_method": [0, 2], "starts": {"HSE06": 1, "r²SCAN": 22}, "largest_force_ev_per_angstrom": 0.052, "relaxed_positions_of_atoms_that_moved_over_0.15_angstrom": {"O4": [1.14, 4.61, 3.98], "O7": [4.48, 11.05, 4.14], "O10": [1.53, 10.66, 9.38], "O13": [10.46, 5.68, 6.98], "O15": [6.38, 6.64, 4.02], "O16": [8.39, 8.39, 4.24], "O25": [4.65, 6.21, 6.45], "O27": [4.81, 6.74, 1.85], "O30": [-0.1, 9.02, 5.16], "O40": [8.25, 4.23, 6.91], "O41": [9.03, 7.09, 2.23], "O44": [3.41, 10.1, 1.96], "O46": [10.22, 3.77, 5.17], "O49": [6.75, 8.47, 2.19], "O51": [8.68, 5.86, 5.04], "O57": [2.39, 5.66, 1.93], "O62": [0.14, 10.9, 7.11], "O63": [9.04, 9.8, 2.18], "O72": [7.31, 7.93, 6.24], "Si73": [8.31, 8.46, 2.52], "Si80": [6.72, 3.97, 7.13], "Si86": [7.64, 7.02, 4.91], "Si104": [5.59, 7.59, 2.92], "C109": [5.51, 5.58, 6.75]}}, {"charge": "+1", "unpaired_electrons": 1, "carriers": "on or beside the defect", "lowest_of_the_charges_tried_at_fermi_levels": "above 2.38 eV and below 2.75 eV", "formation_energy_in_r2scan_ev": 2.62, "correction_included_in_hse06_ev": 0.48, "bonds_of_the_added_C": "O at 1.17, Si at 1.96, Si at 2.09 Å", "atoms_with_most_spin": [{"atom": "O25", "spin": 0.38, "from_the_added_atom_angstrom": 1.2, "bonds": "C at 1.17 Å"}, {"atom": "C109", "spin": 0.27}, {"atom": "Si86", "spin": 0.1, "from_the_added_atom_angstrom": 2.1, "bonds": "O at 1.60, O at 1.61, O at 1.65, O at 1.91, C at 2.09 Å"}, {"atom": "Si80", "spin": 0.1, "from_the_added_atom_angstrom": 2.0, "bonds": "O at 1.58, O at 1.59, O at 1.60, C at 1.96 Å"}], "unpaired_electrons_tried_in_either_method": [1], "starts": {"HSE06": 1, "r²SCAN": 22}, "largest_force_ev_per_angstrom": 0.022, "relaxed_positions_of_atoms_that_moved_over_0.15_angstrom": {"O6": [4.68, 8.58, 3.64], "O15": [6.32, 6.63, 4.04], "O16": [8.28, 8.3, 4.36], "O21": [9.23, 9.9, 6.34], "O25": [4.98, 6.16, 6.68], "O27": [4.86, 6.74, 1.82], "O36": [2.55, 0.67, 12.12], "O44": [3.4, 10.15, 1.93], "O49": [6.87, 8.34, 2.15], "O63": [9.09, 9.72, 2.35], "Si86": [7.34, 6.91, 5.27], "Si104": [5.65, 7.57, 2.89], "C109": [6.07, 5.79, 6.51]}}, {"charge": "0", "unpaired_electrons": 0, "carriers": "on or beside the defect", "lowest_of_the_charges_tried_at_fermi_levels": "above 2.75 eV and below 5.90 eV", "formation_energy_in_r2scan_ev": 4.49, "bonds_of_the_added_C": "O at 1.22, Si at 1.89, Si at 1.91 Å", "unpaired_electrons_tried_in_either_method": [0, 2], "starts": {"HSE06": 1, "r²SCAN": 29}, "largest_force_ev_per_angstrom": 0.046, "relaxed_positions_of_atoms_that_moved_over_0.15_angstrom": {"O6": [4.65, 8.54, 3.63], "O11": [3.85, 6.2, 11.58], "O13": [10.46, 5.39, 7.26], "O15": [5.92, 5.18, 4.0], "O16": [8.48, 8.53, 4.29], "O27": [4.86, 6.79, 1.7], "O44": [3.44, 10.13, 1.9], "O49": [6.88, 8.37, 2.18], "O51": [8.67, 6.08, 5.5], "Si86": [7.17, 6.65, 5.8], "Si104": [5.64, 7.57, 2.84], "C109": [6.22, 6.36, 4.17]}}, {"charge": "−1", "unpaired_electrons": 1, "carriers": "on or beside the defect", "lowest_of_the_charges_tried_at_fermi_levels": "above 5.90 eV and below 7.29 eV", "formation_energy_in_r2scan_ev": 9.41, "correction_included_in_hse06_ev": 0.34, "bonds_of_the_added_C": "O at 1.34, Si at 1.79, Si at 1.79 Å", "atoms_with_most_spin": [{"atom": "C109", "spin": 0.59}, {"atom": "O27", "spin": 0.24, "from_the_added_atom_angstrom": 1.3, "bonds": "C at 1.34, Si at 1.86 Å"}], "unpaired_electrons_tried_in_either_method": [1, 3], "starts": {"HSE06": 1, "r²SCAN": 27}, "largest_force_ev_per_angstrom": 0.04, "relaxed_positions_of_atoms_that_moved_over_0.15_angstrom": {"O1": [1.98, 10.02, 11.9], "O2": [2.48, 9.21, 4.19], "O6": [5.25, 8.87, 3.79], "O7": [4.36, 10.99, 4.17], "O9": [0.99, 7.07, 3.49], "O12": [5.03, 10.08, 6.57], "O16": [8.54, 8.59, 4.21], "O18": [0.39, 9.46, 2.56], "O21": [9.26, 9.85, 6.34], "O22": [8.54, 4.46, 2.38], "O27": [3.53, 8.17, 2.18], "O30": [0.07, 8.97, 5.1], "O32": [1.25, 6.55, 8.18], "O34": [4.64, 4.33, 1.73], "O36": [2.61, 0.79, 11.94], "O37": [7.27, 2.59, 3.77], "O38": [0.54, 1.54, 1.54], "O41": [9.46, 6.95, 2.47], "O43": [11.09, 4.68, 10.91], "O44": [3.38, 10.57, 2.03], "O47": [10.46, 11.43, 3.35], "O49": [7.07, 7.92, 2.12], "O54": [10.21, 6.64, 9.58], "O55": [5.86, 0.82, 5.3], "O57": [2.2, 5.44, 1.68], "O60": [2.87, 2.41, 1.72], "O61": [9.67, 2.1, 2.83], "O62": [0.16, 10.79, 7.1], "O63": [9.21, 9.51, 1.96], "O67": [11.08, 5.03, 2.09], "O69": [4.38, 10.82, 11.54], "O71": [1.54, 3.08, 11.42], "Si73": [8.54, 8.24, 2.66], "Si83": [3.82, 9.62, 3.3], "Si88": [2.99, 10.7, 0.51], "Si91": [10.78, 9.34, 6.54], "Si97": [1.02, 8.66, 3.83], "Si100": [9.59, 5.53, 1.76], "Si101": [1.06, 5.61, 2.79], "Si107": [3.76, 5.64, 1.32], "C109": [4.33, 7.09, 2.19]}}, {"charge": "−2", "unpaired_electrons": 0, "carriers": "on or beside the defect", "lowest_of_the_charges_tried_at_fermi_levels": "above 7.29 eV", "formation_energy_in_r2scan_ev": 15.8, "correction_included_in_hse06_ev": 1.54, "bonds_of_the_added_C": "O at 1.46, Si at 1.72, Si at 1.73 Å", "unpaired_electrons_tried_in_either_method": [0, 2], "starts": {"HSE06": 1, "r²SCAN": 24}, "largest_force_ev_per_angstrom": 0.014, "relaxed_positions_of_atoms_that_moved_over_0.15_angstrom": {"O1": [1.96, 10.03, 11.91], "O2": [2.51, 9.22, 4.18], "O6": [5.23, 8.84, 3.91], "O7": [4.43, 11.0, 4.09], "O9": [1.01, 7.08, 3.45], "O13": [10.48, 5.43, 7.27], "O15": [6.45, 6.52, 4.23], "O18": [0.38, 9.46, 2.56], "O19": [5.32, 1.83, 1.21], "O21": [9.28, 9.83, 6.37], "O22": [8.54, 4.47, 2.38], "O27": [3.7, 8.4, 2.02], "O30": [0.1, 8.96, 5.1], "O32": [1.27, 6.55, 8.19], "O34": [4.62, 4.35, 1.76], "O36": [2.6, 0.81, 11.87], "O37": [7.28, 2.58, 3.76], "O38": [0.54, 1.56, 1.51], "O41": [9.42, 6.98, 2.43], "O43": [11.09, 4.68, 10.89], "O44": [3.24, 10.7, 2.09], "O49": [7.02, 8.03, 2.19], "O51": [8.7, 6.05, 5.46], "O54": [10.22, 6.65, 9.57], "O57": [2.16, 5.4, 1.6], "O61": [9.68, 2.12, 2.83], "O62": [0.18, 10.78, 7.09], "O63": [9.2, 9.54, 1.98], "O67": [11.07, 5.05, 2.11], "O69": [4.36, 10.82, 11.57], "O71": [1.55, 3.1, 11.41], "Si73": [8.51, 8.27, 2.68], "Si83": [3.85, 9.6, 3.24], "Si88": [2.96, 10.71, 0.54], "Si91": [10.81, 9.32, 6.53], "Si97": [1.06, 8.67, 3.81], "Si100": [9.58, 5.54, 1.76], "Si101": [1.09, 5.63, 2.76], "Si107": [3.77, 5.71, 1.37], "C109": [4.3, 7.09, 2.26]}}], "notes_on_the_results": {"warnings": ["HSE06 often shares a hole between two O in silica, as at five of our six sites of Al there, where spin resonance finds it on one."]}}